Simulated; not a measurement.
{"step": "Ta((CH3)3CN)(HN(CH3)2)(N(CH3)2)2(NH)* → Ta((CH3)3CN)(N(CH3)2)2(NH)* + HN(CH3)2*", "face": "ε-TaN(10-11)", "about": "Part of a network of reactions for the thermal atomic layer deposition of TaN on itself. The slab was cut from the crystal at rev-vdW-DF2's lattice (a = 5.210, c = 2.913 Å), and is 9.2 Å thick, with its lowest 58% of atoms held and N outermost. In rev-vdW-DF2 it had the lowest surface energy of 12 endings with the film's own formula, of 4 low-index faces that aren't polar, each in its smallest cell. In rev-vdW-DF2's tests of this slab with Cl, CO and an adatom, a finer k-mesh than the energies' moved an energy of adsorption by up to 0.02 eV (0.7%), a wider cell (where the site was the same) by 0.006 eV (0.3%), and more held layers by 0.03 eV (1.1%), where the percentages are of those energies' mean size. Vibrations are taken on a rigid slab, so by the reduced mass the stretch of a bond to one of its N, other than H's, can be a quarter or more too low. The film is taken to be this form of the crystal, though it may grow in another, or be amorphous.", "method": "Plane-wave PAW DFT in our DFT code. rev-vdW-DF2 made the structures and vibrations, from starts that learned potentials proposed, and r²SCAN+rVV10, optB88-vdW and RPBE are single points on those structures. optB88-vdW is close kin to rev-vdW-DF2, so their agreement shows little, and RPBE has no dispersion, so it binds large fragments too weakly. A star marks what is adsorbed. Each fragment is alone in its cell on a clean face, where a film that grows is crowded and rough. Energies are electronic, with no zero-point energy unless they say so. The slab is Ta84N84, with its lowest 98 atoms held, in a cell of 1.96 nm² by 30 Å, with a dipole correction. Its k-mesh is 2×2 shifted for structures and 2×2 shifted for energies, which are extrapolated from a Gaussian smearing of 0.2 eV. Each energy had a search for lower electronic states. rev-vdW-DF2's also tested for a magnet, and the other methods have spin only where it found one. Wavenumbers are with the slab held still, so by the reduced mass the stretch of a bond to one of its atoms is too low, by up to about half where that atom is much the lighter. Reactants and products are each at their lowest found, and apart, from runs that aren't among those timed here. Atoms count as bonded within 1.22 times the sum of their covalent radii plus 0.1 Å, and hollows of different stacking aren't told apart.", "search": "The learned potential PET-MAD began 18 scans and 40 guesses with the bonds half made, and refined the lowest, which it also tried at 24 other places. Another learned potential climbed from 32 copies of the lowest tops. DFT tried 3 of the lowest paths, and a lower one may exist. Moves between sites and conformers are taken to be faster than the step. One calculator jumped between all these structures, which is the likely cause of any warning on its trajectory's energy.", "known_errors": ["Against 15 barriers of small molecules on Ru, Rh, Ir and NiAl, derived from measurements (three are those of functionals that match molecular beams, one of them RPBE), the mean absolute error was 0.41 eV (46% of the mean size) in rev-vdW-DF2, 0.50 (55%) in r²SCAN+rVV10, 0.35 (39%) in optB88-vdW and 0.16 (18%) in RPBE. On average rev-vdW-DF2 put the 7 from the gas 0.56 eV (77%) too low, the 5 splittings on the surface 0.29 eV (31%) too low and the 3 recombinations 0.28 eV (22%) too high. In rev-vdW-DF2, 29 differences between them of over 0.2 eV (0.87 on average) were 58% off, and 86% had the right sign. So rev-vdW-DF2 missed our pass mark (0.2 eV and 25%, with differences under 50% off and 85% right in sign). RPBE met it. Trends between faces are barely tested. No measured case had a halogen, a precursor or a large ligand, or was on Mo or a silicide.", "In all 26 whole reactions that were checked against tabulated enthalpies (of metal halides, carbonyls and RuO₄), all four methods put the way from the gaseous precursor to the film too far uphill, by a mean 1.6 to 1.9 eV a molecule (47% to 57% of the mean size). Their spread doesn't show this error, and how it's shared among the steps is unknown.", "A random 162 steps were searched again on PET-MAD alone, about three times as hard and from another seed. In rev-vdW-DF2 its top was over 0.1 eV lower (about 14% of a typical barrier) in 24, and that much higher in 11. Only 10 of the lower ones were converged saddles that lead to the products, and those were at most 0.5 eV lower.", "As a test of the program alone, VASP made r²SCAN+rVV10 single points on the same structures for 1099 steps of smaller fragments without spin. Its barriers differed from our DFT code's by a mean 0.004 eV (0.6% of their mean size), and by at most 0.03."], "outcome": "On the lowest proposed path DFT couldn't converge this step's saddle, so the barrier is only an estimate, which may be too high or too low. The top is no stationary point: DFT relaxed it with its reacting coordinates held where PET-MAD's path was highest, and with springs on any other bond within the adsorbate that was about to part. ", "reaction_energy_eV": {"rev-vdW-DF2": -1.7, "r²SCAN+rVV10": -1.75, "optB88-vdW": -1.73, "RPBE": -2.09, "range": "0.39 eV, 21% of their mean size (0.05 eV without RPBE)", "signs": "agree"}, "in_rev-vdW-DF2": {"apart": {"Ta((CH3)3CN)(HN(CH3)2)(N(CH3)2)2(NH)*": "Ta to 1 N and 2 Ta; N to 1 Ta (×2); H to 1 Ta; N to 2 Ta", "Ta((CH3)3CN)(N(CH3)2)2(NH)*": "Ta to 1 N and 2 Ta; H to 1 Ta; N to 1 Ta; N to 2 Ta", "HN(CH3)2*": "N to 1 Ta"}, "at_the_top": {"bonds_to_the_slab_Å": {"Ta1–N(s)": [1.92], "Ta1–Ta(s)": [2.87, 2.98], "C11–Ta(s)": [2.63], "H14–Ta(s)": [2.18], "N15–Ta(s)": [2.22], "N39–Ta(s)": [2.26], "N44–Ta(s)": [2.16, 2.18]}, "own_bonds_Å": {"C2–C6": 1.54, "C6–C7": 1.53, "C6–C11": 1.55, "Ta1–N15": 1.95, "C6–N15": 1.48, "C16–N20": 1.47, "N20–C22": 1.47, "Ta1–N30": 2.02, "C26–N30": 1.46, "N30–C31": 1.44, "Ta1–N39": 2.32, "C35–N39": 1.47, "N39–C40": 1.47, "Ta1–N44": 2.12}, "bader_charge_e": -0.8, "bader_charges_e": {"Ta1": 2.38, "C2": 0.02, "C6": 0.38, "C7": 0.01, "C11": -0.11, "N15": -1.29, "C16": 0.32, "N20": -0.97, "C22": 0.33, "C26": 0.33, "N30": -1.16, "C31": 0.36, "C35": 0.32, "N39": -1.17, "C40": 0.3, "N44": -1.42}, "work_function_eV": {"clean": 4.27, "with_it": 3.3}, "d_band_centre_of_the_bonded_atoms_when_clean_eV": 0.9, "largest_move_of_a_slab_atom_Å": 0.29}}, "notes": ["Whatever has over nine atoms other than H is in a wider cell than the rest. Each energy is taken against its own cell's clean slab."], "run_times": ["a search for a fragment's poses with the learned potential PET-MAD (213 atoms): 2,536 s on 16 vCPUs (AMD EPYC).", "a search for a step's saddles with the learned potential PET-MAD (213 atoms): 5,290 s on 16 vCPUs (Intel Xeon).", "rev-vdW-DF2 search for a saddle and its ends in our DFT code, with the learned potential PET-MAD choosing the steps, 2 runs (213 atoms): 3,632 to 14,933 s each on 16 vCPUs (AMD EPYC, Intel Xeon).", "rev-vdW-DF2 relaxation of a slab in our DFT code (168 atoms): 202 s on 16 vCPUs (Intel Xeon).", "a run of our DFT code that needed more memory, 2 runs (168 to 213 atoms): 284 to 372 s each on 16 vCPUs (AMD EPYC, Intel Xeon).", "rev-vdW-DF2 single point on a slab in our DFT code, with a search for lower electronic states, 2 runs (168 to 213 atoms): 668 to 2,291 s each on 32 vCPUs (Intel Xeon).", "r²SCAN+rVV10 single point on a slab in our DFT code, with a search for lower electronic states, 2 runs (168 to 213 atoms): 714 to 951 s each on 16 vCPUs (AMD EPYC, Intel Xeon).", "optB88-vdW single point on a slab in our DFT code, with a search for lower electronic states, 2 runs (168 to 213 atoms): 178 to 268 s each on 16 vCPUs (AMD EPYC).", "RPBE single point on a slab in our DFT code, with a search for lower electronic states, 2 runs (168 to 213 atoms): 332 to 344 s each on 16 vCPUs (Intel Xeon).", "rev-vdW-DF2 single point on a slab in our DFT code, with a search for lower electronic states (168 atoms): 150 s on 16 vCPUs (AMD EPYC).", "searches for saddles and their ends with a learned potential, and not DFT (213 atoms): 53 s on one shared H100.", "rev-vdW-DF2 force constants of an adsorbate by finite differences in our DFT code, 8 runs (213 atoms): 3,271 to 12,662 s each on 16 vCPUs (AMD EPYC, Intel Xeon)."]}